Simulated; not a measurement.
{"formula": "Cu2CoB2O6", "space_group": "P2_1/c", "property": "magnetic ground state among collinear orders", "method": {"name": "r²SCAN+U (U = 3 eV on Cu and 2.3 eV on Co)", "program": "dft", "known_error": "On oxides and halides with a U in our tests, it told rightly whether a magnet has a net moment or is an antiferromagnet in 158 of 184, missed measured ordered moments by 0.3 μB on average, and gave an order to 10 of 11 that really have none. Its competing phases and elements may have used one too. Put on one zero, their energies agreed within 0.13 meV per atom in nine of ten, but about one magnetic run in fifty ended in another state."}, "notes": ["The moments are spins alone, and a site's is that within a sphere whose radius is about 0.4 of its atom's shortest bond.", "A label such as Cu1 counts that element's sites, in the structure's order.", "In our tests on ten oxides and oxychlorides of divalent Cu, the gap in r²SCAN with a U missed measured ones by 0.4 eV on average, and was from 1.0 too narrow to 0.4 too wide.", "Where Cu is beyond divalent, the gap and the moments can be false: r²SCAN with a U gave both to LaCuO₃, whose films are paramagnetic metals (Wang et al., arXiv:2504.07369, 2025)."], "caution": "Some of these results are doubtful; see the notes after them.", "values": {"magnetic_order": "antiferromagnetic", "kind_of_order_is_decided_in_this_method": true, "net_moment_μB_per_formula_unit": 0.0, "site_moments_μB": {"Cu1": [0.69, -0.69], "Cu2": [0.71, -0.71], "Co": [2.63, -2.63], "O1": [0.26, -0.26], "O2": [0.08, -0.08], "O4": [0.07, -0.07], "O5": [0.07, -0.07], "O6": [0.04, -0.04]}, "list_of_orders": [{"order": "the ground state's order (spins opposed in none of the Co–Cu2 pairs at 2.96 Å, all of the Cu2–Cu2 pairs at 2.99 Å, none of the Co–Cu1 pairs at 3.10 Å and none of the Cu1–Cu2 pairs at 3.21 Å)", "energy_meV_per_magnetic_atom": -5.3}, {"order": "spins opposed in none of the Co–Cu2 pairs at 2.96 Å, all of the Cu2–Cu2 pairs at 2.99 Å, half of the Co–Cu1 pairs at 3.10 Å and none of the Cu1–Cu2 pairs at 3.21 Å", "energy_meV_per_magnetic_atom": -5.0}, {"order": "spins opposed in none of the Co–Cu2 pairs at 2.96 Å, all of the Cu2–Cu2 pairs at 2.99 Å, 1/4 of the Co–Cu1 pairs at 3.10 Å and 1/4 of the Cu1–Cu2 pairs at 3.21 Å", "energy_meV_per_magnetic_atom": -4.0}, {"order": "spins opposed in all of the Co–Cu2 pairs at 2.96 Å, all of the Cu2–Cu2 pairs at 2.99 Å, half of the Co–Cu1 pairs at 3.10 Å and half of the Cu1–Cu2 pairs at 3.21 Å", "energy_meV_per_magnetic_atom": -1.5}, {"order": "parallel spins", "energy_meV_per_magnetic_atom": 0}, {"order": "Co opposed to Cu (spins opposed in all of the Co–Cu2 pairs at 2.96 Å, none of the Cu2–Cu2 pairs at 2.99 Å, all of the Co–Cu1 pairs at 3.10 Å and none of the Cu1–Cu2 pairs at 3.21 Å)", "energy_meV_per_magnetic_atom": 1.7}]}, "structure": {"cell": {"a": 3.235, "b": 14.884, "c": 9.107, "beta": 93.31}, "sites": [["Cu", "4e", 0.1718, 0.2418, 0.1211], ["Cu", "4e", 0.1872, 0.0434, 0.6375], ["Co", "4e", 0.318, 0.6362, 0.626], ["B", "4e", 0.3117, 0.6521, 0.0952], ["B", "4e", 0.3657, 0.0807, 0.1647], ["O", "4e", 0.1658, 0.1558, 0.7384], ["O", "4e", 0.1933, 0.1169, 0.0377], ["O", "4e", 0.1803, 0.573, 0.0362], ["O", "4e", 0.2697, 0.7329, 0.0283], ["O", "4e", 0.4134, 0.5051, 0.7033], ["O", "4e", 0.4922, 0.1523, 0.2626]], "relaxed_in": "r²SCAN+U (U = 3 eV on Cu and 2.3 eV on Co)", "starting_structure": "a measured one from the Crystallography Open Database"}, "ground_state": {"method": "r²SCAN+U", "program": "dft", "energy_above_hull_meV_per_atom": 33}, "notes_on_the_results": {"notes": ["By their coarse meshes of k-points, the list's energies can be several meV off.", "Spins are parallel out to 2.95 Å, and opposed in all of the Cu2–Cu2 pairs at 3.01 Å and in none of the Co–Cu1 pairs at 3.10 Å.", "This is the lowest state found from 29 collinear starts. The list's distances and energies, per Cu or Co atom, are from rougher runs with fewer k-points, on the structure relaxed from parallel spins. With the two compared states relaxed and with the full k-points, this state lies 5.5 meV per Cu or Co atom below parallel spins. The list leaves out further states, from −3.9 up.", "The electrons with a U may settle in several states, and this is the lowest that a search found in this cell."]}}